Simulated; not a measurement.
{"formula": "NbVO5", "space_group": "P2_1/c", "property": "effective masses", "method": {"name": "r²SCAN without spin–orbit coupling or phonons, as the bare bands' conductivity masses, averaged over each edge's carriers at 300 K", "program": "The DFT code and BoltzTraP2 26.3.1", "known_error": "We have no test on bands as narrow as its holes', whose masses depend strongly on the functional, and whose real carriers often hop as small polarons, while in our tests the electrons' masses of 12 semiconductors were 8% off HSE06's."}, "notes": ["A carrier's mass is the harmonic mean over directions.", "The distance to the next band is the least at one k-point, among the states within 0.1 eV of the edge.", "The remaining notes are on the crystal's structure and ground state.", "In our tests on thirteen oxides of pentavalent V, the gap in r²SCAN was from 13% narrower than the measured one to 30% wider, and more often wider."], "values": {"electron_mass_mₑ": 0.83, "electron_masses_by_direction_mₑ": {"at 15° from c": 0.7, "at 15° from the normal to the bc plane": 0.82, "along b": 1.1}, "electron_density_of_states_mass_mₑ": 0.86, "effective_density_of_conduction_states_at_300_K_per_cm3": 2e+19, "conduction_bottom_at": "Γ", "distance_to_the_next_conduction_band_eV": 0.03, "hole_mass_mₑ": 3.8, "hole_masses_by_direction_mₑ": {"along b": 2.4, "at 3° from c": 3.1, "at 3° from the normal to the bc plane": 24}, "hole_density_of_states_mass_mₑ": 5.1, "effective_density_of_valence_states_at_300_K_per_cm3": 2.9e+20, "valence_top_at": "Γ", "distance_to_the_next_valence_band_eV": 0.0}, "structure": {"cell": {"a": 13.765, "b": 5.521, "c": 13.87, "beta": 120.23}, "sites": [["Nb", "4e", 0.0589, 0.2393, 0.202], ["Nb", "4e", 0.4415, 0.7593, 0.6431], ["V", "4e", 0.1542, 0.7363, 0.0921], ["V", "4e", 0.3461, 0.2367, 0.9382], ["O", "4e", 0.0072, 0.5283, 0.2424], ["O", "4e", 0.0766, 0.744, 0.4497], ["O", "4e", 0.1183, 0.5333, 0.6493], ["O", "4e", 0.1293, 0.0301, 0.6334], ["O", "4e", 0.2043, 0.2497, 0.3396], ["O", "4e", 0.2955, 0.7424, 0.634], ["O", "4e", 0.3797, 0.0339, 0.5311], ["O", "4e", 0.3746, 0.5308, 0.5042], ["O", "4e", 0.4225, 0.2347, 0.3724], ["O", "4e", 0.4949, 0.0271, 0.2355]], "relaxed_in": "r²SCAN", "starting_structure": "a calculated one from the Materials Project"}, "ground_state": {"method": "r²SCAN", "program": "dft", "energy_above_hull_meV_per_atom": 0, "magnetic_order": "none"}, "run_times": {"this_property": ["r²SCAN single point with band energies, 5 runs (56 atoms, 12 k-points): from 26 s (bands at 25 k-points) to 2.6 min (bands at 320 k-points) on 16 vCPUs (AMD EPYC), summing to 8.1 min.", "BoltzTraP2, band interpolation and Boltzmann transport (56 atoms, 22 bands, 247 irreducible k-points): 8 s on 4 vCPUs (Intel Xeon).", "Together these used 2.2 vCPU-hours."]}}